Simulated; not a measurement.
{"material": "amorphous Si₀.₆Ta₀.₄O₁.₈₉N₀.₂₁ on 4H-SiC", "family": "amorphous insulators on GaN and silicon carbide", "design": {"channel": "4H-SiC", "host": "Si", "guest": "Ta", "share": 0.4, "nitrogen": 0.1}, "what": "one cell of amorphous Si₀.₆Ta₀.₄O₁.₈₉N₀.₂₁", "formula": "Ta14N8O65Si21", "method": "Quenched from the melt with the learned potential PET-MAD, which also gave the vibrations, and relaxed with its cell in r²SCAN (our DFT code). The gap with vibrations is from one snapshot, so its difference from the gap at rest is noisy. A gap is at Γ. It passes over one filled level for every 20 anions, and up to as many empty ones that are spread over fewer than ten atoms. The optical permittivity is from r²SCAN in VASP.", "check_against_measurements": {"summary": "Barriers for holes were compared with 18 photoemission values from three groups, mostly of simple oxides on GaN. A change of insulator within one group's values was 0.63 eV off, against 1.03 eV for predicting no change, but among the metal oxides alone it was hardly better than predicting no change. Barriers for electrons failed the same check (1.6 eV off, no better than no change), and oxynitrides, the interface's own dipole and the other properties are unchecked.", "properties": {"barrier for holes": {"bar": "missed, with an error in a change of 0.63 eV, where 0.5 was allowed and predicting no change gives 1.03", "least_change_taken_as_resolved": "0.65 eV"}}, "failed": {"barrier for electrons": "an error in a change of 1.63 eV, against a bar of 0.50 and 1.60 for predicting no change"}}, "known_limit": "Against 12 measured cases on GaN and SiC, ten of this method's conduction edges were within about 0.8 eV, as often high as low. MgO's was about 3 eV too low, and that of an oxide of Al and Ti 1.5 eV too high. So a change in the barrier for electrons between insulators was no better than predicting none.", "caveats": ["By our own rule, a cell is partly crystallised if its cations' strongest Bragg peak is over half a perfect crystal's. Glassy ones have 0.15 to 0.4 of it, and some lie between.", "The hybrid's gaps of these glasses can miss those of real films by about 2 eV either way. Silica's is 9.9 eV against a measured 8.9 (Afanas'ev and Stesmans, 2000), and MgO's barriers on GaN are 2.3 eV for holes and 0.1 for electrons, against a measured 1.2 and 2.8 (Supardan and colleagues, 2019)."], "quench_ps": 13.8, "partly_crystallised": false, "density_g_cm3": 4.054, "optical_permittivity_zz": 2.834, "gap_ev": {"r2scan": 3.742, "hse06": 4.723, "dielectric_dependent_pbe0": 6.395, "dielectric_dependent_pbe0_with_vibrations": 6.5}, "cations": {"Si": {"anions_around": 4.0, "median_bond_angstrom": 1.624}, "Ta": {"anions_around": 5.143, "median_bond_angstrom": 1.943}}, "largest_force_left_ev_angstrom": 0.032, "structure_from_learned_potential": {"lattice_angstrom": [[12.073, 0.0, 0.0], [0.0, 12.073, 0.0], [0.0, 0.0, 12.073]], "sites_fractional": [["N", 0.9906, 0.0194, 0.2948], ["O", 0.474, 0.5347, 0.3776], ["Si", 0.7592, 0.2207, 0.2011], ["O", 0.9615, 0.9507, 0.5106], ["O", 0.3493, 0.8517, 0.301], ["O", 0.3131, 0.4874, 0.0166], ["O", 0.3897, 0.962, 0.8031], ["O", 0.6409, 0.1617, 0.2095], ["O", 0.5492, 0.1312, 0.532], ["Si", 0.8655, 0.743, 0.9076], ["O", 0.436, 0.2206, 0.7052], ["Ta", 0.7141, 0.4714, 0.1184], ["O", 0.3272, 0.7348, 0.105], ["O", 0.4696, 0.1669, 0.34], ["O", 0.1941, 0.3895, 0.4461], ["O", 0.0718, 0.5097, 0.9194], ["O", 0.4398, 0.5689, 0.586], ["O", 0.7186, 0.732, 0.1117], ["Ta", 0.3357, 0.3724, 0.1187], ["O", 0.5915, 0.8869, 0.8595], ["O", 0.9489, 0.9402, 0.1129], ["O", 0.0467, 0.2852, 0.8524], ["Ta", 0.1185, 0.3726, 0.3055], ["Si", 0.4583, 0.6909, 0.6357], ["Ta", 0.2399, 0.0489, 0.5321], ["Si", 0.5479, 0.1651, 0.6609], ["O", 0.1489, 0.6671, 0.7502], ["O", 0.783, 0.2781, 0.3186], ["O", 0.2033, 0.8702, 0.7789], ["O", 0.3764, 0.9313, 0.0421], ["Si", 0.5213, 0.5875, 0.2649], ["Ta", 0.72, 0.3816, 0.6414], ["Ta", 0.1531, 0.1939, 0.9451], ["Si", 0.0211, 0.6728, 0.7131], ["Si", 0.2859, 0.32, 0.5125], ["O", 0.3444, 0.738, 0.6824], ["O", 0.0628, 0.4569, 0.165], ["O", 0.1365, 0.8248, 0.1642], ["O", 0.7404, 0.6859, 0.8807], ["Si", 0.0506, 0.847, 0.5153], ["N", 0.063, 0.1393, 0.0869], ["O", 0.2686, 0.4237, 0.2414], ["Ta", 0.6578, 0.8197, 0.9888], ["Si", 0.9859, 0.0594, 0.431], ["O", 0.4772, 0.3116, 0.169], ["O", 0.6483, 0.2523, 0.679], ["O", 0.6701, 0.4913, 0.7462], ["Si", 0.4853, 0.009, 0.0506], ["Si", 0.2519, 0.7453, 0.779], ["O", 0.8075, 0.8599, 0.9471], ["Si", 0.1793, 0.153, 0.1689], ["O", 0.0171, 0.7451, 0.597], ["N", 0.2548, 0.2411, 0.078], ["Si", 0.873, 0.2885, 0.4173], ["O", 0.9737, 0.3634, 0.3734], ["O", 0.9025, 0.1619, 0.4528], ["O", 0.2505, 0.3162, 0.6427], ["O", 0.6562, 0.5087, 0.9841], ["Ta", 0.3927, 0.6282, 0.003], ["Ta", 0.2841, 0.877, 0.1587], ["O", 0.3065, 0.7033, 0.894], ["O", 0.5398, 0.7067, 0.9763], ["O", 0.5566, 0.6895, 0.7251], ["N", 0.1455, 0.2291, 0.2801], ["O", 0.8141, 0.3499, 0.5203], ["O", 0.1054, 0.1024, 0.4772], ["Ta", 0.9842, 0.5211, 0.047], ["Si", 0.842, 0.6857, 0.1347], ["N", 0.1876, 0.0552, 0.899], ["O", 0.5139, 0.0725, 0.9367], ["O", 0.5373, 0.7221, 0.3001], ["O", 0.4848, 0.7735, 0.5273], ["O", 0.2707, 0.257, 0.8482], ["Si", 0.9638, 0.067, 0.157], ["O", 0.453, 0.0956, 0.144], ["Si", 0.5116, 0.19, 0.2153], ["Si", 0.2569, 0.9917, 0.798], ["O", 0.0564, 0.8094, 0.3859], ["Si", 0.3019, 0.2232, 0.7248], ["N", 0.93, 0.6823, 0.0201], ["Si", 0.4894, 0.0723, 0.4304], ["O", 0.611, 0.4424, 0.5365], ["O", 0.8482, 0.1347, 0.1572], ["N", 0.8461, 0.5451, 0.1541], ["O", 0.7435, 0.3199, 0.1125], ["Ta", 0.9705, 0.4174, 0.8231], ["O", 0.9819, 0.5428, 0.7166], ["O", 0.8865, 0.4299, 0.9585], ["Ta", 0.6071, 0.5925, 0.8454], ["O", 0.2351, 0.0298, 0.1916], ["O", 0.3007, 0.1891, 0.4818], ["O", 0.173, 0.9028, 0.5421], ["N", 0.2557, 0.0875, 0.6861], ["O", 0.466, 0.5422, 0.8791], ["O", 0.563, 0.9658, 0.3773], ["O", 0.5911, 0.9289, 0.081], ["Si", 0.5168, 0.992, 0.8282], ["O", 0.3856, 0.9911, 0.4685], ["O", 0.6369, 0.523, 0.2436], ["Si", 0.4872, 0.4785, 0.4992], ["O", 0.4541, 0.5687, 0.152], ["O", 0.5765, 0.0538, 0.727], ["O", 0.8481, 0.3668, 0.7379], ["Ta", 0.4771, 0.8356, 0.3867], ["O", 0.4087, 0.3718, 0.5001], ["O", 0.8928, 0.7529, 0.2393], ["Ta", 0.0064, 0.8611, 0.2426], ["O", 0.9421, 0.7417, 0.7992]]}, "structure_after_r2scan": {"lattice_angstrom": [[12.319, 0.226, -0.003], [0.226, 11.824, 0.289], [-0.003, 0.289, 12.034]], "sites_fractional": [["N", 0.9994, 0.019, 0.2956], ["O", 0.4731, 0.5413, 0.3836], ["Si", 0.7575, 0.2301, 0.2186], ["O", 0.9662, 0.9485, 0.5091], ["O", 0.3456, 0.8477, 0.3015], ["O", 0.3146, 0.5015, 0.0269], ["O", 0.3846, 0.936, 0.8165], ["O", 0.6438, 0.1918, 0.2749], ["O", 0.5283, 0.1486, 0.5122], ["Si", 0.8627, 0.7332, 0.8926], ["O", 0.4314, 0.2232, 0.7022], ["Ta", 0.7146, 0.4704, 0.1283], ["O", 0.3407, 0.7676, 0.0833], ["O", 0.4435, 0.1455, 0.3091], ["O", 0.1936, 0.4023, 0.4486], ["O", 0.0717, 0.4823, 0.9147], ["O", 0.4305, 0.5573, 0.5953], ["O", 0.7297, 0.7273, 0.106], ["Ta", 0.329, 0.3766, 0.1259], ["O", 0.5981, 0.8822, 0.8446], ["O", 0.9485, 0.9499, 0.115], ["O", 0.0479, 0.2623, 0.8466], ["Ta", 0.1131, 0.3855, 0.3127], ["Si", 0.4456, 0.6823, 0.6382], ["Ta", 0.2357, 0.0472, 0.5391], ["Si", 0.5344, 0.1614, 0.6457], ["O", 0.1443, 0.6596, 0.7587], ["O", 0.8072, 0.3145, 0.3046], ["O", 0.195, 0.8683, 0.7814], ["O", 0.4045, 0.9777, 0.087], ["Si", 0.5242, 0.5946, 0.2708], ["Ta", 0.7126, 0.3668, 0.6445], ["Ta", 0.1586, 0.187, 0.9499], ["Si", 0.0231, 0.661, 0.7089], ["Si", 0.2822, 0.3233, 0.5141], ["O", 0.3306, 0.7324, 0.6778], ["O", 0.0635, 0.4605, 0.1654], ["O", 0.1472, 0.835, 0.1633], ["O", 0.7404, 0.6802, 0.8702], ["Si", 0.0569, 0.8429, 0.5111], ["N", 0.0584, 0.151, 0.0921], ["O", 0.262, 0.4275, 0.2464], ["Ta", 0.6655, 0.8172, 0.9775], ["Si", 0.9906, 0.062, 0.4287], ["O", 0.4721, 0.3299, 0.183], ["O", 0.6425, 0.2313, 0.6732], ["O", 0.6629, 0.4757, 0.7513], ["Si", 0.5135, 0.0325, 0.0406], ["Si", 0.2442, 0.7393, 0.7785], ["O", 0.8104, 0.8545, 0.9303], ["Si", 0.1688, 0.1658, 0.1786], ["O", 0.0255, 0.7343, 0.5901], ["N", 0.2485, 0.2465, 0.084], ["Si", 0.878, 0.3031, 0.4188], ["O", 0.9784, 0.3833, 0.3962], ["O", 0.9044, 0.1679, 0.4417], ["O", 0.2458, 0.3178, 0.6444], ["O", 0.6625, 0.512, 0.9914], ["Ta", 0.401, 0.6376, 0.0058], ["Ta", 0.2908, 0.8968, 0.1587], ["O", 0.3077, 0.6967, 0.89], ["O", 0.5458, 0.7085, 0.9718], ["O", 0.5435, 0.683, 0.7263], ["N", 0.1323, 0.238, 0.2894], ["O", 0.8048, 0.3466, 0.5209], ["O", 0.1017, 0.1053, 0.4862], ["Ta", 0.9836, 0.5085, 0.0376], ["Si", 0.8518, 0.6762, 0.128], ["N", 0.2014, 0.0409, 0.9219], ["O", 0.5102, 0.0712, 0.9102], ["O", 0.5438, 0.7285, 0.3017], ["O", 0.4747, 0.7641, 0.5274], ["O", 0.2715, 0.2504, 0.8521], ["Si", 0.9618, 0.0757, 0.1632], ["O", 0.5358, 0.1434, 0.1044], ["Si", 0.5239, 0.2051, 0.2188], ["Si", 0.2566, 0.9826, 0.8095], ["O", 0.0623, 0.8049, 0.3833], ["Si", 0.3009, 0.2203, 0.7274], ["N", 0.9303, 0.6703, 0.0063], ["Si", 0.4733, 0.073, 0.4224], ["O", 0.6022, 0.433, 0.5423], ["O", 0.8411, 0.1361, 0.1759], ["N", 0.8506, 0.5319, 0.151], ["O", 0.7223, 0.3129, 0.1126], ["Ta", 0.9675, 0.3987, 0.8184], ["O", 0.9858, 0.5297, 0.7119], ["O", 0.8874, 0.4167, 0.9526], ["Ta", 0.607, 0.5853, 0.8467], ["O", 0.2303, 0.0416, 0.2051], ["O", 0.2942, 0.1897, 0.4844], ["O", 0.1743, 0.8981, 0.5415], ["N", 0.256, 0.0835, 0.6954], ["O", 0.4735, 0.5361, 0.8939], ["O", 0.5548, 0.9651, 0.3829], ["O", 0.6118, 0.937, 0.0619], ["Si", 0.5073, 0.9785, 0.8148], ["O", 0.3769, 0.9895, 0.4691], ["O", 0.6379, 0.5265, 0.2508], ["Si", 0.4802, 0.4741, 0.5042], ["O", 0.4544, 0.5872, 0.1595], ["O", 0.5431, 0.0333, 0.6959], ["O", 0.8444, 0.3531, 0.737], ["Ta", 0.4724, 0.835, 0.3878], ["O", 0.4039, 0.368, 0.4979], ["O", 0.9139, 0.7406, 0.2235], ["Ta", 0.0154, 0.8578, 0.2363], ["O", 0.9362, 0.7318, 0.7833]]}, "run_times": ["r²SCAN and HSE06 on the channel's crystal in our DFT code (8 atoms): 8 s on 16 vCPUs (Intel Xeon).", "melt, quench and vibrations of the glass with PET-MAD, 6 runs (108 atoms): 1,920 to 2,164 s each on 4 vCPUs (AMD EPYC).", "r²SCAN relaxation of the glass in our DFT code, 6 runs (108 atoms): 183 to 544 s each on 16 vCPUs (AMD EPYC, Intel Xeon).", "levels of the glass in our DFT code, once with HSE06 and twice with dielectric-dependent PBE0, 6 runs (108 atoms): 189 to 518 s each on 16 vCPUs (AMD EPYC, Intel Xeon).", "melt and quench of the insulator on the channel with PET-MAD, 10 runs (288 atoms): 819 to 2,105 s each on 16 vCPUs (AMD EPYC, Intel Xeon).", "r²SCAN relaxation of the stack in our DFT code, 10 runs (384 atoms): 202 to 443 s each on 16 vCPUs (AMD EPYC, Intel Xeon)."]}